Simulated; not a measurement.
{"formula": "TiMnP", "space_group": "P-62m", "property": "a calculation that gave no result", "of": {"calculation": "magnetocrystalline anisotropy", "settings": {"functional": "r2SCAN", "self-consistent": false}}, "method": {"name": "magnetocrystalline anisotropy, for the crystal as relaxed in r²SCAN", "program": "dft"}, "notes": ["The remaining notes are on the crystal's structure and ground state.", "r²SCAN can give a metal moments that are too large, or that the real one lacks, and can choose the wrong order."], "caution": "The crystal's structure or ground state is in some doubt; see the notes after the results.", "structure": {"cell": {"a": 6.261, "c": 3.424}, "sites": [["Ti", "3f", 0.411, 0, 0], ["Mn", "3g", 0.7501, 0, 0.5], ["P", "1a", 0, 0, 0], ["P", "2d", "1/3", "2/3", 0.5]], "relaxed_in": "r²SCAN", "starting_structure": "a calculated one from the Materials Project"}, "ground_state": {"method": "r²SCAN", "program": "dft", "energy_above_hull_meV_per_atom": 34, "magnetic_order": "ferrimagnetic"}, "notes_on_the_results": {"notes": ["The anisotropy is not settled, since the spins' response to spin–orbit coupling comes out unstable. An unstable response may be the method's fault, or the calculated collinear order may be no minimum.", "The remaining notes are on the crystal's structure and ground state.", "The crystal lies 34 meV per atom above another structure of this formula, one built by analogy with a form of TiVP, in space group Pnma.", "A non-collinear magnetic order, of which none was calculated, is likely to be lower.", "In its magnetic order, a distortion shifts atoms by up to 0.01 Å, which is averaged out in the structure that is given."]}, "run_times": {"this_calculation": ["r²SCAN single point with force-theorem magnetic anisotropy, stopped by an error, 3 runs (9 atoms, 324 k-points, spin-polarised): 46 to 87 s each on 16 vCPUs (AMD EPYC), summing to 3.0 min."]}}